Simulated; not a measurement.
{"reaction": "[MoO₄]²⁻ + C₆H₅NO₂ ⇌ [MoO₃(C₆H₄NO₂)(OH)]²⁻", "what": "Exchange of hydroxide, oxide or water for C₆H₅NO₂, to give Mo(VI) with 1 × picolinate, at a net charge of −2", "ligand": {"name": "picolinate", "as_a_neutral_molecule": "C₆H₅NO₂", "SMILES_without_its_movable_protons,_and_with_its_donors_numbered": "[n:1]1ccccc1C([O-:2])=[O:3]"}, "about": "An equilibrium in water at 25 °C and infinite dilution, of the sort that decides what wet etches, cleans and polishes dissolve and keep in solution. A complex here has one central atom, and is given in its lowest form found, with whatever number of bound waters that has. Ions and ligands are crossed to fill series, so many of these species would really precipitate, polymerise or react further, or form too slowly to be seen, and none of that is considered.", "series": ["Exchange of hydroxide, oxide or water for C₆H₅NO₂, to give M(VI) with 1 × picolinate, at a net charge of −2", "Exchange of hydroxide, oxide or water for L, with a charge of 0, to give Mo(VI) with 1 × L, at a net charge of −2", "Exchange of hydroxide, oxide or water for C₆H₅NO₂, to give Mo(VI) with n × picolinate, at a net charge of −2", "Exchange of hydroxide, oxide or water for C₆H₅NO₂, to give Mo(VI) with 1 × picolinate, at a net charge of q"], "method": {"solvent": "There are two models of the water, both inside a continuum. The fuller one gives each solute 12 explicit outer waters, beyond any that are bound to its centre. The other has no outer waters. The continuum has no hydrogen bonds, and hydrates small or highly charged ions too weakly, so without outer waters a reaction that neutralises charge is often too favourable by many powers of ten.", "structures": "The learned potential OrbMol-v2, with a cheap continuum and corrections from DFT, searched the number of bound waters, the donors, the protons' places, the shape and the conformation. The lowest forms were then relaxed in B3LYP-D4 by PySCF, in C-PCM water with SMD's radii, with def2-SVP on H to F, def2-TZVP on heavier atoms (less the main groups' f functions), and diffuse functions on N, chalcogens and halogens. They were ranked by their free energy in ωB97M-V, the main method, less 8 kJ/mol for each bound water, which is our estimate of its gain from outer waters. The lowest was given outer waters, as were any close second and any likely form with one or two more bound waters, which may last only among outer ones. The lowest of those was then taken, by that method and the potential's vibrations, or by DFT's own where those were in doubt. It's used in every method. The model with no outer waters uses the form from which that cluster was begun, which needn't be its own lowest. Except under its clusters, a species is described below as it is with no outer waters.", "outer_waters": "The learned potential searched about 250 arrangements of the outer waters on that form, and B3LYP-D4 relaxed the whole of the likeliest cluster in which the solute keeps its protons and ligands. Its vibrations are from one-sided differences of DFT's forces, less the potential's estimate of their anharmonic error. A solute X has the chemical potential of X(H₂O)₁₂, less that of (H₂O)₁₂ at a twelfth of the liquid's concentration. One minimum so stands for the liquid's many arrangements. Bound waters may come off as it relaxes, which leaves more than 12 outer ones, and those further ones are subtracted at water's own chemical potential. The solute's conformation isn't searched again among the waters, so it may keep an inner hydrogen bond that they would really open. A free ligand, or an ion with only water's ligands, usually has the mean of two or three independent searches. Any CCSD(T) value with outer waters is ωB97M-V's, plus what CCSD(T) changes in the reaction without them, in which each proton is for this counted as H₃O⁺ less H₂O. There is none if a species has another form among the waters.", "free_energies": "All methods share the terms for nuclear motion: a rigid rotor with B3LYP-D4's unscaled harmonic vibrations, from differences of its forces, with Grimme's free-rotor entropy for modes under about 100 cm⁻¹. Small imaginary wavenumbers, which waters' nearly free turns often give, count as real. The terms include the spin's multiplicity and the symmetry number, which for a complex and its clusters is that of its donors on the nearest ideal polyhedron, halved if it's chiral and its ligand isn't. A linear complex has the whole molecule's, if that is larger. Other forms, conformers and orbital degeneracy aren't counted. Solutes are at 1 mol/L, and water is the pure liquid.", "stand_ins": "So it searched again, with a closed-shell element standing in for the centre, for the forms and outer waters of [MoO₄]²⁻, and for the forms and outer waters of [MoO₃(C₆H₄NO₂)(OH)]²⁻. DFT relaxed both results with the real element, and the second was taken if it was clearly lower or a new form.", "energies": "Final energies are single points by PySCF, in the def2-TZVPD basis with density fitting, in SMD's continuum of water at 25 °C, with SMD18's radii for Br and I and at least 2 Å for each metal. Elements past Kr have def2's scalar-relativistic core potentials, and there is no other relativity, no spin–orbit coupling and no counterpoise correction. The second continuum is C-PCM, with 1.2 times the van der Waals radii (1.32 Å for H, and at least 2.4 Å for metals) and no surface tensions. The values in a vacuum are on the same structures. There most ions with two or more negative charges don't bind their last electrons, which only the basis holds in. CCSD(T) is a composite estimate of its basis limit in a vacuum, with ωB97M-V's solvation energy added: Hartree–Fock in quadruple zeta, MP2's correlation extrapolated from triple and quadruple zeta (both by PySCF), and Psi4's DLPNO-CCSD(T) less its local MP2 in triple zeta, with its normal cut-offs, but for a tight one on pairs and looser ones on triples. The bases are jun-cc-pV(n+d)Z for H, B to F and Al to Cl, cc-pwCVnZ for the d block, and aug-cc-pwCVnZ less its highest diffuse shell for the heavier p block, with core potentials from Cu on. The d block's outer cores and the heavier p block's d shells are correlated, and other cores are frozen. On 14 small reactions of ours, the local approximation was 0.014 eV (0.6% of their mean size) from canonical CCSD(T) on average, and at most 0.04 eV (3%), and bound every complex a little too weakly. The local approximation can err more for a metal's oxo ions than for other species. On seven such reactions it was within 0.04 eV of canonical CCSD(T) for four, and off by 1.0, 2.2 and 2.3 powers of ten for the rest, the last being for HMnO₄'s pKa with no outer waters, which it puts at −2.0 against the canonical −4.3 (about 50% off).", "water": "With outer waters, a water molecule's chemical potential is the step from (H₂O)₁₂ to (H₂O)₁₃, by the means of about 16 searches of each. Without them, it's that of one molecule in the continuum, at 55.34 mol/L.", "properties": "Charges, spins and Wiberg's bond orders are of ωB97M-V's orbitals in SMD, in intrinsic atomic orbitals that are built on the free atoms' Hartree–Fock orbitals. The frontier levels are that calculation's too, where the lowest empty one is often a diffuse state, and the dipole is about the centre of mass.", "tests": "Of 464 species that were searched again with twice the starts, 13 came out over 14 kJ/mol lower with outer waters, which is 2.5 powers of ten in a constant, and 13 as much higher. The largest fall was 25 kJ/mol. Of 925 searches of outer waters on ions that had several, 1 ended over 25 kJ/mol above their middle one, or the lower of two. Such a stray is left out, but wouldn't be noticed in a complex with a ligand, which nearly always has only one. In 189 reactions with no outer waters, ωB97M-V/def2-QZVPPD was 2.9 kJ/mol from the main method on average (4.2% of their free energies' mean size). In 189 reactions with no outer waters, ωB97M-V by Psi4 was 0.9 kJ/mol from the main method on average (1.3% of their free energies' mean size).", "runs": "The runs below include those on rival forms, whose warnings needn't apply to the forms that are used."}, "results": [{"model": "with 12 outer waters", "equation": "[MoO₄]²⁻ + C₆H₅NO₂ ⇌ [MoO₃(C₆H₄NO₂)(OH)]²⁻", "known_error": "We found too few measured constants of this sort to check it. As a rough guide, this is the check of our binding constants. Against 553 binding constants that were measured, or follow from measured constants, ωB97M-V's values with 12 outer waters were 2.5 powers of ten off on average (50% of their mean size), with a mean error of +1.8.", "scatter": "Independent searches of one solute's outer waters scatter by about 6 kJ/mol, which here is a standard deviation of about 1.3 in the value.", "log₁₀ K of exchange": {"ωB97M-V": 0.2, "PBE0-D3(BJ)": -3.4, "r²SCAN-D4": -1.3}}, {"model": "with no outer waters", "equation": "[MoO₄]²⁻ + C₆H₅NO₂ ⇌ [MoO₃(C₆H₄NO₂)(OH)]²⁻", "known_error": "We found too few measured constants of this sort to check it. As a rough guide, this is the check of our binding constants. Against 553 binding constants that were measured, or follow from measured constants, ωB97M-V's values with no outer waters were 9.3 powers of ten off on average (185% of their mean size), with a mean error of +9.3.", "log₁₀ K of exchange": {"ωB97M-V": -1.8, "PBE0-D3(BJ)": -3.6, "r²SCAN-D4": -1.9, "LC-ωPBE-D3(BJ)": -2.4}, "in_another_continuum": {"ωB97M-V in C-PCM": 1.3}}], "free_energy's_parts_kJ_per_mol": {"ωB97M-V energy in a vacuum": -208.4, "ωB97M-V SMD solvation": 178.8, "B3LYP-D4 nuclear motion, with spin and symmetry": 39.7, "total with no outer waters": 10.0, "ωB97M-V change to the model with outer waters": -11.4, "total with 12 outer waters": -1.3}, "species": [{"species": "[MoO₄]²⁻", "spin": "singlet", "coordination_number": 4, "shape": "tetrahedral", "bonds_to_the_centre": [{"donor": "O", "B3LYP-D4_lengths_Å": [1.773, 1.773, 1.773, 1.774], "ωB97M-V_bond_orders": [1.31, 1.31, 1.31, 1.31]}], "ωB97M-V_charges_e": {"Mo": 1.81, "O, on average": -0.95}, "ωB97M-V_levels_eV": {"highest filled": -9.638, "lowest empty": 1.028}, "ωB97M-V_dipole_D": 0.01, "ωB97M-V_SMD_solvation_energy_kJ_per_mol": -935.3, "CCSD_T1_diagnostic": 0.0265, "B3LYP-D4_zero_point_energy_kJ_per_mol": 28.4, "B3LYP-D4_symmetric_stretch_of_the_bonds_to_the_centre_cm⁻¹": 895, "symmetry_number": 12, "searched": {"relaxations by the learned potential": 528, "constitutions ranked by DFT": 19, "forms that DFT began to relax": 13}, "its_clusters_with_outer_waters": [{"hydrogen_bonds_given_to_the_outer_waters": 0, "hydrogen_bonds_taken_from_them": 9, "ωB97M-V_charge_on_them_e": -0.6, "B3LYP-D4_bonds_to_the_centre_Å": {"O": [1.754, 1.773, 1.779, 1.782]}, "ωB97M-V_chemical_potential_less_that_with_no_outer_waters_kJ_per_mol": -24.2}, {"hydrogen_bonds_given_to_the_outer_waters": 0, "hydrogen_bonds_taken_from_them": 8, "ωB97M-V_charge_on_them_e": -0.53, "B3LYP-D4_bonds_to_the_centre_Å": {"O": [1.768, 1.772, 1.774, 1.775]}, "ωB97M-V_chemical_potential_less_that_with_no_outer_waters_kJ_per_mol": -25.8}, {"hydrogen_bonds_given_to_the_outer_waters": 0, "hydrogen_bonds_taken_from_them": 9, "ωB97M-V_charge_on_them_e": -0.59, "B3LYP-D4_bonds_to_the_centre_Å": {"O": [1.753, 1.766, 1.784, 1.785]}, "ωB97M-V_chemical_potential_less_that_with_no_outer_waters_kJ_per_mol": -27.0}]}, {"species": "C₆H₅NO₂", "spin": "singlet", "the_ligands'_movable_protons_are_on": {"ring N": 1}, "most_positive_proton": {"on": "N", "ωB97M-V_charge_e": 0.381, "B3LYP-D4_bond_length_Å": 1.028}, "ωB97M-V_most_negative_donor's_charge_e": -0.73, "ωB97M-V_levels_eV": {"highest filled": -10.221, "lowest empty": -0.222}, "ωB97M-V_dipole_D": 16.2, "ωB97M-V_SMD_solvation_energy_kJ_per_mol": -129.1, "CCSD_T1_diagnostic": 0.0158, "B3LYP-D4_zero_point_energy_kJ_per_mol": 273.9, "symmetry_number": 1, "searched": {"relaxations by the learned potential": 352, "constitutions ranked by DFT": 4, "forms that DFT began to relax": 4}, "its_clusters_with_outer_waters": [{"hydrogen_bonds_given_to_the_outer_waters": 1, "hydrogen_bonds_taken_from_them": 3, "ωB97M-V_charge_on_them_e": -0.12, "ωB97M-V_chemical_potential_less_that_with_no_outer_waters_kJ_per_mol": 2.3}, {"hydrogen_bonds_given_to_the_outer_waters": 1, "hydrogen_bonds_taken_from_them": 4, "ωB97M-V_charge_on_them_e": -0.17, "ωB97M-V_chemical_potential_less_that_with_no_outer_waters_kJ_per_mol": 5.0}, {"hydrogen_bonds_given_to_the_outer_waters": 1, "hydrogen_bonds_taken_from_them": 3, "ωB97M-V_charge_on_them_e": -0.11, "ωB97M-V_chemical_potential_less_that_with_no_outer_waters_kJ_per_mol": -0.5}]}, {"species": "[MoO₃(C₆H₄NO₂)(OH)]²⁻", "spin": "singlet", "coordination_number": 6, "shape": "distorted octahedral", "opposite_each_other": ["O and OH", "O and carboxyl O of C₆H₄NO₂", "O and ring N of C₆H₄NO₂"], "bonds_to_the_centre": [{"donor": "carboxyl O of C₆H₄NO₂", "B3LYP-D4_lengths_Å": [2.278], "ωB97M-V_bond_orders": [0.24]}, {"donor": "ring N of C₆H₄NO₂", "B3LYP-D4_lengths_Å": [2.414], "ωB97M-V_bond_orders": [0.2]}, {"donor": "O", "B3LYP-D4_lengths_Å": [1.747, 1.755, 1.766], "ωB97M-V_bond_orders": [1.48, 1.46, 1.41]}, {"donor": "OH", "B3LYP-D4_lengths_Å": [2.079], "ωB97M-V_bond_orders": [0.47]}], "ωB97M-V_charges_e": {"Mo": 1.79, "C₆H₄NO₂": -0.66, "O, on average": -0.83, "OH": -0.63}, "most_positive_proton": {"on": "O", "ωB97M-V_charge_e": 0.369, "B3LYP-D4_bond_length_Å": 0.967}, "ωB97M-V_levels_eV": {"highest filled": -9.488, "lowest empty": 0.453}, "ωB97M-V_dipole_D": 18.12, "ωB97M-V_SMD_solvation_energy_kJ_per_mol": -885.6, "CCSD_T1_diagnostic": 0.022, "B3LYP-D4_zero_point_energy_kJ_per_mol": 301.4, "symmetry_number": 0.5, "searched": {"relaxations by the learned potential": 440, "constitutions ranked by DFT": 43, "forms that DFT began to relax": 18}, "B3LYP-D4_harmonic_wavenumbers_cm⁻¹": "56 64 105 126 131 171 212 221 230 264 277 285 327 342 356 421 434 444 471 537 648 706 714 718 778 784 810 850 856 900 932 1007 1040 1045 1064 1106 1148 1199 1295 1338 1408 1467 1503 1621 1638 1658 3201 3206 3220 3230 3824", "B3LYP-D4_atoms_Å": "Mo 0.000 0.000 0.000; N 1.105 -0.255 2.131; C 1.954 -1.243 2.430; C 2.609 -1.310 3.661; C 2.369 -0.311 4.605; C 1.481 0.719 4.286; C 0.867 0.710 3.033; C -0.112 1.787 2.609; O -0.619 1.647 1.446; O -0.373 2.721 3.390; H 2.113 -2.001 1.660; H 3.296 -2.134 3.867; H 2.865 -0.332 5.578; H 1.261 1.520 4.991; O 1.396 1.047 -0.275; O -1.139 0.546 -1.218; O 0.565 -1.576 -0.501; O -1.457 -0.902 1.178; H -1.915 -0.281 1.760", "its_clusters_with_outer_waters": [{"hydrogen_bonds_given_to_the_outer_waters": 1, "hydrogen_bonds_taken_from_them": 8, "ωB97M-V_charge_on_them_e": -0.54, "B3LYP-D4_bonds_to_the_centre_Å": {"carboxyl O of C₆H₄NO₂": [2.237], "ring N of C₆H₄NO₂": [2.377], "O": [1.744, 1.75, 1.79], "OH": [2.053]}, "ωB97M-V_chemical_potential_less_that_with_no_outer_waters_kJ_per_mol": -34.8}], "the_first_cluster's_B3LYP-D4_atoms_Å": "Mo 0.000 0.000 0.000; N 0.849 -1.118 1.919; C 1.696 -2.149 1.883; C 2.099 -2.812 3.045; C 1.599 -2.380 4.274; C 0.723 -1.292 4.303; C 0.376 -0.685 3.098; C -0.549 0.504 3.027; O -0.771 0.969 1.862; O -1.042 0.967 4.076; H 2.054 -2.457 0.900; H 2.790 -3.653 2.976; H 1.888 -2.882 5.200; H 0.311 -0.914 5.239; O 1.442 1.017 0.302; O -0.989 1.023 -1.008; O 0.627 -1.287 -1.006; O -1.567 -1.201 0.562; H -2.278 -0.730 1.030; O -3.042 -2.107 3.680; H -2.515 -2.672 3.066; H -2.377 -1.621 4.192; O 2.361 4.731 1.531; H 2.346 3.862 2.008; H 3.235 5.105 1.719; O -1.506 -3.488 1.796; H -1.450 -2.591 1.330; H -0.681 -3.583 2.295; O 4.040 0.163 0.363; H 4.456 0.923 -0.101; H 3.088 0.422 0.410; O 3.325 -1.821 -1.475; H 3.701 -1.152 -0.858; H 2.357 -1.697 -1.361; O -3.398 2.194 3.450; H -2.519 1.843 3.742; H -3.927 2.257 4.259; O 4.897 2.442 -1.040; H 3.982 2.825 -1.015; H 5.436 3.050 -0.512; O -3.782 1.016 -0.653; H -3.875 0.571 0.213; H -2.813 1.032 -0.809; O 2.302 3.308 -0.890; H 1.924 2.472 -0.520; H 2.318 3.914 -0.115; O -3.995 -0.098 1.970; H -3.725 -0.830 2.572; H -3.831 0.722 2.490; O 2.179 2.221 2.619; H 3.044 1.840 2.831; H 1.890 1.742 1.799; O -0.062 -3.994 -0.770; H 0.188 -3.050 -0.876; H -0.582 -4.002 0.055"}], "run_times": ["a search by a learned potential (OrbMol-v2, with a cheap continuum), with single points by B3LYP-D4 in C-PCM water in PySCF, 3 runs (3 to 14 atoms): 18 to 163 s each on 8 vCPUs (AMD EPYC).", "relaxation of the likeliest forms by B3LYP-D4 in C-PCM water, in PySCF, 5 runs (3 to 14 atoms): 17 to 112 s each on 4 vCPUs (AMD EPYC).", "a search by a learned potential (OrbMol-v2, with a cheap continuum), with single points and forces by B3LYP-D4 in C-PCM water in PySCF, 2 runs (14 atoms): 142 to 185 s each on 8 vCPUs (AMD EPYC).", "relaxation of the likeliest forms by B3LYP-D4 in C-PCM water, in PySCF, 3 runs (11 to 22 atoms): 102 to 814 s each on 8 vCPUs (AMD EPYC).", "a search by a learned potential (OrbMol-v2, with a cheap continuum and a closed-shell stand-in for the centre), with single points by B3LYP-D4 in C-PCM water in PySCF (11 atoms): 65 s on 8 vCPUs (AMD EPYC).", "a search by a learned potential (OrbMol-v2, with a cheap continuum and a closed-shell stand-in for the centre), with single points and forces by B3LYP-D4 in C-PCM water in PySCF (14 atoms): 167 s on 8 vCPUs (AMD EPYC).", "vibrations by B3LYP-D4 in C-PCM water, in PySCF, 3 runs (3 to 14 atoms): 5 to 304 s each on 4 vCPUs (AMD EPYC, Intel Xeon).", "def2-TZVPD single points in PySCF, in four functionals in SMD water, and in ωB97M-V also in C-PCM and a vacuum, 7 runs (3 to 19 atoms): 11 to 1,767 s each on 4 vCPUs (AMD EPYC, Intel Xeon).", "a search for forms with more bound waters by a learned potential (OrbMol-v2, with a cheap continuum), with single points by B3LYP-D4 in C-PCM water in PySCF, 2 runs (11 to 22 atoms): 34 to 61 s each on 8 vCPUs (AMD EPYC).", "a search of outer waters by a learned potential (OrbMol-v2, with a cheap continuum), 7 runs (41 to 55 atoms): 584 to 1,127 s each on 32 vCPUs (AMD EPYC, Intel Xeon).", "relaxation with outer waters by B3LYP-D4 in C-PCM water, in PySCF, 11 runs (41 to 55 atoms): 646 to 3,730 s each on 16 vCPUs (AMD EPYC, Intel Xeon).", "a search of outer waters by a learned potential (OrbMol-v2, with a cheap continuum), with a closed-shell stand-in for the centre, 4 runs (41 to 55 atoms): 423 to 992 s each on 32 vCPUs (Intel Xeon).", "vibrations with outer waters by B3LYP-D4 in C-PCM water, in PySCF, 12 runs (41 to 55 atoms): 1,155 to 2,640 s each on 32 vCPUs (AMD EPYC, Intel Xeon).", "def2-TZVPD single points in PySCF, in three functionals in SMD water, 6 runs (41 to 50 atoms): 561 to 937 s each on 16 vCPUs (AMD EPYC, Intel Xeon).", "a search by a learned potential (OrbMol-v2, with a cheap continuum), with single points and forces by B3LYP-D4 in C-PCM water in PySCF (25 atoms): 863 s on 16 vCPUs (Intel Xeon).", "a search by a learned potential (OrbMol-v2, with a cheap continuum and a closed-shell stand-in for the centre), with single points and forces by B3LYP-D4 in C-PCM water in PySCF (25 atoms): 803 s on 16 vCPUs (Intel Xeon).", "relaxation of the likeliest forms by B3LYP-D4 in C-PCM water, in PySCF (25 atoms): 519 s on 16 vCPUs (AMD EPYC).", "vibrations by B3LYP-D4 in C-PCM water, in PySCF (19 atoms): 492 s on 16 vCPUs (Intel Xeon).", "def2-TZVPD single points in PySCF, in three functionals in SMD water (55 atoms): 1,053 s on 32 vCPUs (AMD EPYC)."]}